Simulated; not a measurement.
{"step": "Ti(CH3CH(CH3)O)2* → Ti(CH3CH(CH3)O)* + CH3CH(CH3)O*", "face": "γ-TiAl(110)", "about": "Part of a network of reactions for the thermal atomic layer deposition of TiAl on itself. The slab was cut from the crystal at rev-vdW-DF2's lattice (a = 2.808, c = 4.064 Å), and is 8.4 Å thick, with its lowest 57% of atoms held and Al outermost. Its indices are those of the usual four-atom cell, whose a is √2 times that one. In rev-vdW-DF2 it had the lowest surface energy, by only 1 to 3%, of 8 endings of 5 low-index faces that aren't polar, each in its smallest cell, at chemical potentials midway between those of the film's equilibria with its two neighbouring solids. In rev-vdW-DF2's tests of this slab with Cl, CO and an adatom, a finer k-mesh than the energies' moved an energy of adsorption by up to 0.02 eV (1.3%), a wider cell (where the site was the same) by 0.02 eV (1.4%), and more held layers by 0.09 eV (6.0%), where the percentages are of those energies' mean size. The film is taken to be this form of the crystal, though it may grow in another, or be amorphous. The clean slab has no moment in rev-vdW-DF2, but r²SCAN+rVV10 has a magnetic state that is 5 meV an atom lower, which isn't used.", "method": "Plane-wave PAW DFT in our DFT code. rev-vdW-DF2 made the structures and vibrations, from starts that learned potentials proposed, and r²SCAN+rVV10, optB88-vdW and RPBE are single points on those structures. optB88-vdW is close kin to rev-vdW-DF2, so their agreement shows little, and RPBE has no dispersion, so it binds large fragments too weakly. A star marks what is adsorbed. Each fragment is alone in its cell on a clean face, where a film that grows is crowded and rough. Energies are electronic, with no zero-point energy unless they say so. The slab is Al48Ti36, with its lowest 48 atoms held, in a cell of 1.37 nm² by 27.5 Å, with a dipole correction. Its k-mesh is 2×2 shifted for structures and 3×3 for energies, which are extrapolated from a Gaussian smearing of 0.2 eV. Each energy had a search for lower electronic states. rev-vdW-DF2's also tested for a magnet, and the other methods have spin only where it found one. Wavenumbers are with the slab held still, so by the reduced mass the stretch of a bond to one of its atoms is too low, by up to about half where that atom is much the lighter. Reactants and products are each at their lowest found, and apart, from runs that aren't among those timed here. Atoms count as bonded within 1.22 times the sum of their covalent radii plus 0.1 Å, and hollows of different stacking aren't told apart.", "search": "The learned potential PET-MAD began 18 scans and 40 guesses with the bonds half made, and refined the lowest, which it also tried at 24 other places. Another learned potential climbed from 32 copies of the lowest tops. DFT tried 3 of the lowest paths, and a lower one may exist. Moves between sites and conformers are taken to be faster than the step. One calculator jumped between all these structures, which is the likely cause of any warning on its trajectory's energy.", "known_errors": ["Against 15 barriers of small molecules on Ru, Rh, Ir and NiAl, derived from measurements (three are those of functionals that match molecular beams, one of them RPBE), the mean absolute error was 0.41 eV (46% of the mean size) in rev-vdW-DF2, 0.50 (55%) in r²SCAN+rVV10, 0.35 (39%) in optB88-vdW and 0.16 (18%) in RPBE. On average rev-vdW-DF2 put the 7 from the gas 0.56 eV (77%) too low, the 5 splittings on the surface 0.29 eV (31%) too low and the 3 recombinations 0.28 eV (22%) too high. In rev-vdW-DF2, 29 differences between them of over 0.2 eV (0.87 on average) were 58% off, and 86% had the right sign. So rev-vdW-DF2 missed our pass mark (0.2 eV and 25%, with differences under 50% off and 85% right in sign). RPBE met it. Trends between faces are barely tested. No measured case had a halogen, a precursor or a large ligand, or was on Mo or a silicide.", "In all 26 whole reactions that were checked against tabulated enthalpies (of metal halides, carbonyls and RuO₄), all four methods put the way from the gaseous precursor to the film too far uphill, by a mean 1.6 to 1.9 eV a molecule (47% to 57% of the mean size). Their spread doesn't show this error, and how it's shared among the steps is unknown.", "A random 162 steps were searched again on PET-MAD alone, about three times as hard and from another seed. In rev-vdW-DF2 its top was over 0.1 eV lower (about 14% of a typical barrier) in 24, and that much higher in 11. Only 10 of the lower ones were converged saddles that lead to the products, and those were at most 0.5 eV lower.", "As a test of the program alone, VASP made r²SCAN+rVV10 single points on the same structures for 1099 steps of smaller fragments without spin. Its barriers differed from our DFT code's by a mean 0.004 eV (0.6% of their mean size), and by at most 0.03."], "outcome": "The top is a saddle that was converged on DFT's forces, with a negative curvature along its mode. DFT relaxations from its two sides gave the structures before and after it. Those could stop at 0.05 eV/Å, so either may be a shelf and no true minimum.", "top_above_the_reactants_eV": {"rev-vdW-DF2": 1.28, "r²SCAN+rVV10": 1.44, "optB88-vdW": 1.29, "RPBE": 1.17, "range": "0.27 eV, 21% of their mean size (0.16 eV without RPBE)"}, "reaction_energy_eV": {"rev-vdW-DF2": 0.79, "r²SCAN+rVV10": 0.9, "optB88-vdW": 0.8, "RPBE": 0.8, "range": "0.11 eV, 13% of their mean size (0.11 eV without RPBE)", "signs": "agree"}, "rates": {"about": "By transition-state theory, at kT/h over the highest in free energy of the top and the two sides, with no tunnelling, diffusion or count of equivalent paths. Where two fragments meet, a constant is per site, and is to be multiplied by both coverages. The adsorbate's atoms vibrate harmonically on a rigid slab, with imaginary modes and those under 50 cm⁻¹ raised to that, which understates the entropy of what is loosely bound.", "°C": [200, 300, 400], "forward": {"rev-vdW-DF2_zero_point_change_to_the_top_eV": -0.02, "rev-vdW-DF2_prefactor_over_the_top_at_300_°C_per_s": "1.3e+13", "log10_rate_constant_per_s": {"rev-vdW-DF2": [-0.3, 2.1, 3.7], "r²SCAN+rVV10": [-2.1, 0.6, 2.5], "optB88-vdW": [-0.5, 1.9, 3.6], "RPBE": [0.8, 3.0, 4.5], "range": [2.9, 2.4, 2.0], "range_without_RPBE": [1.8, 1.5, 1.2]}}, "backward": {"rev-vdW-DF2_zero_point_change_to_the_top_eV": -0.02, "rev-vdW-DF2_prefactor_over_the_top_at_300_°C_per_s": "9.0e+12", "log10_rate_constant_per_s": {"rev-vdW-DF2": [7.9, 8.8, 9.5], "r²SCAN+rVV10": [7.4, 8.4, 9.1], "optB88-vdW": [7.9, 8.8, 9.4], "RPBE": [9.1, 9.8, 10.3], "range": [1.7, 1.4, 1.2], "range_without_RPBE": [0.5, 0.4, 0.4]}}}, "in_rev-vdW-DF2": {"apart": {"Ti(CH3CH(CH3)O)2*": "Ti to 4 Al and 1 Ti; O to 1 Al (×2)", "Ti(CH3CH(CH3)O)*": "Ti to 4 Al and 1 Ti; O to 1 Al", "CH3CH(CH3)O*": "O to 2 Al"}, "along_the_path": {"before": {"eV_against_the_top_on_the_structures_mesh": -1.06, "parting_Ti1–O12_Å": 1.96, "bonded": "Ti to 4 Al and 1 Ti; O to 1 Al"}, "top": {"eV_against_the_top_on_the_structures_mesh": 0.0, "parting_Ti1–O12_Å": 2.85, "bonded": "Ti to 4 Al and 1 Ti; O to 2 Al"}, "after": {"eV_against_the_top_on_the_structures_mesh": -0.26, "parting_Ti1–O12_Å": 3.84, "bonded": "Ti to 4 Al and 1 Ti; O to 2 Al"}}, "at_the_top": {"bonds_to_the_slab_Å": {"Ti1–Ti(s)": [2.66], "Ti1–Al(s)": [2.71, 2.76, 2.94, 2.99], "O12–Al(s)": [1.92, 2.07]}, "own_bonds_Å": {"C2–C6": 1.52, "C6–C8": 1.52, "C6–O12": 1.48, "C13–C17": 1.52, "C17–C19": 1.52, "Ti1–O23": 1.8, "C17–O23": 1.42}, "bader_charge_e": -0.46, "bader_charges_e": {"Ti1": 1.09, "C2": 0.01, "C6": 0.42, "C8": 0.02, "O12": -1.42, "C13": 0.02, "C17": 0.53, "C19": 0.02, "O23": -1.13}, "work_function_eV": {"clean": 4.29, "with_it": 3.54}, "d_band_centre_of_the_bonded_atoms_when_clean_eV": 1.13, "moment_of_the_cell_μB": 0.62, "largest_move_of_a_slab_atom_Å": 0.21, "wavenumbers_cm-1": "106i 41 53 57 63 66 73 100 116 143 152 164 191 210 228 232 265 275 330 387 431 449 463 510 557 766 842 889 899 905 914 921 989 1075 1106 1116 1132 1146 1150 1304 1305 1309 1327 1344 1353 1360 1369 1422 1425 1428 1429 1436 1441 1445 1449 2875 2883 2923 2929 2933 2933 2991 2996 2997 2999 3004 3012 3012 3019", "structure_Å": "Ti1 0.00 0.00 1.25; C2 -2.80 0.94 3.31; H3 -3.28 0.19 2.65; H4 -3.43 1.04 4.21; H5 -1.81 0.56 3.62; C6 -2.68 2.28 2.62; H7 -3.68 2.61 2.28; C8 -2.05 3.35 3.50; H9 -1.04 3.04 3.80; H10 -1.97 4.31 2.96; H11 -2.66 3.51 4.40; O12 -1.86 2.15 1.40; C13 -0.09 -3.03 3.71; H14 -1.17 -2.84 3.68; H15 0.13 -3.71 4.55; H16 0.19 -3.53 2.77; C17 0.69 -1.73 3.86; H18 0.38 -1.23 4.80; C19 2.20 -1.94 3.89; H20 2.72 -0.98 3.95; H21 2.53 -2.46 2.98; H22 2.48 -2.56 4.76; O23 0.36 -0.85 2.80; Ti(s) 0.05 -0.39 -1.38; Al(s) -2.04 -1.73 0.04; Al(s) 2.08 -1.75 0.01; Al(s) -2.22 0.96 -0.06; Al(s) 2.18 1.03 0.03; Al(s) -1.98 3.73 0.06"}}, "doubts": ["Some of these results are doubtful; see the notes after them."], "notes_on_the_results": {"doubts": ["Ti(CH3CH(CH3)O)2* has a moment, but r²SCAN+rVV10 would make the whole slab a magnet. So that method ran without spin, and its energy includes rev-vdW-DF2's change with spin, of -0.01 eV.", "Ti(CH3CH(CH3)O)2* has a moment in RPBE that differs from rev-vdW-DF2's by over 2 μB, so that energy may include the slab's own magnetism.", "Ti(CH3CH(CH3)O)* has a moment, but r²SCAN+rVV10 would make the whole slab a magnet. So that method ran without spin, and its energy includes rev-vdW-DF2's change with spin, of -0.02 eV.", "The top has a moment, but r²SCAN+rVV10 would make the whole slab a magnet. So that method ran without spin, and its energy includes rev-vdW-DF2's change with spin, of -0.01 eV.", "The top has a moment in RPBE that differs from rev-vdW-DF2's by over 2 μB, so that energy may include the slab's own magnetism."]}, "run_times": ["a search for a fragment's poses with the learned potential PET-MAD (107 atoms): 825 s on 16 vCPUs (AMD EPYC).", "a search for a step's saddles with the learned potential PET-MAD (107 atoms): 1,638 s on 16 vCPUs (AMD EPYC).", "rev-vdW-DF2 search for a saddle and its ends in our DFT code, with the learned potential PET-MAD choosing the steps (107 atoms): 3,156 s on 16 vCPUs (Intel Xeon).", "rev-vdW-DF2 relaxation of a slab in our DFT code (84 atoms): 24 s on 16 vCPUs (AMD EPYC).", "rev-vdW-DF2 single point on a slab in our DFT code, with a search for lower electronic states, 3 runs (84 to 107 atoms): 22 to 315 s each on 16 vCPUs (AMD EPYC).", "r²SCAN+rVV10 single point on a slab in our DFT code, with a search for lower electronic states, 2 runs (84 to 107 atoms): 122 to 141 s each on 16 vCPUs (AMD EPYC).", "optB88-vdW single point on a slab in our DFT code, with a search for lower electronic states (84 atoms): 37 s on 16 vCPUs (AMD EPYC).", "RPBE single point on a slab in our DFT code, with a search for lower electronic states (84 atoms): 27 s on 16 vCPUs (AMD EPYC).", "searches for saddles and their ends with a learned potential, and not DFT (107 atoms): 22 s on one shared H100.", "rev-vdW-DF2 single point on a slab in our DFT code, with a search for lower electronic states (107 atoms): 548 s on 32 vCPUs (Intel Xeon).", "optB88-vdW single point on a slab in our DFT code, with a search for lower electronic states (107 atoms): 455 s on 32 vCPUs (Intel Xeon).", "RPBE single point on a slab in our DFT code, with a search for lower electronic states (107 atoms): 278 s on 32 vCPUs (AMD EPYC).", "rev-vdW-DF2 force constants of an adsorbate by finite differences in our DFT code, 4 runs (107 atoms): 1,355 to 3,189 s each on 16 vCPUs (Intel Xeon)."]}